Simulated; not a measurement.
{"formula": "Y3Au2Al7", "space_group": "R-3m", "property": "Mössbauer parameters", "of": {"nucleus": "197Au"}, "method": {"name": "r²SCAN", "program": "dft", "known_error": "Those of linear gold(I) were 11 to 38% too small, and those of square-planar gold(III) up to 1.9 mm/s off, most of all where the measured one is near zero."}, "notes": ["Spin–orbit coupling is left out, which can move the gradients at and beside Au. In our tests it moved some heavy elements' by next to nothing, and Bi's in Bi₂Se₃ by over half.", "The line was fitted to shifts from −1.47 to +2.45 mm/s, so one outside that range may be further off."], "structure": {"cell": {"a": 5.542, "c": 26.077}, "sites": [["Y", "3a", 0, 0, 0], ["Y", "6c", 0, 0, 0.1426], ["Au", "6c", 0, 0, 0.3359], ["Al", "3b", 0, 0, 0.5], ["Al", "18h", 0.1628, 0.8372, 0.2508]], "relaxed_in": "r²SCAN", "starting_structure": "a calculated one from the Alexandria database"}, "values": {"sites": {"Au": {"isomer_shift_mm_per_s": null, "quadrupole_splitting_mm_per_s": -1.41, "Vzz_1e21_V_per_m2": -13.2, "asymmetry": 0, "Vzz_axis": "along c"}}}, "ground_state": {"method": "r²SCAN", "program": "dft", "energy_above_hull_meV_per_atom": 20, "magnetic_order": "none"}, "notes_on_the_results": {"notes": ["The parameters are for atoms at rest. Velocities are for the γ ray of 77.3 keV. The splitting has the sign of eQVzz, for the ground level's tabulated quadrupole moment Q of +547 mb (Stone, IAEA, INDC(NDS)-0833, 2021).", "At Au the isomer shift comes out as +4.13 mm/s.", "By Löwdin's projections in the DFT code, Au's d orbitals hold 9.58 electrons, and dxy + dx²−y² − (dxz + dyz)/2 − dz² is +0.07, with z along the axis of Vzz. These counts move charge from anions to cations, so they compare only between sites with like neighbours, and to about 0.03 electron. A positive imbalance makes Vzz more positive, but uneven p orbitals, which aren't counted, often outweigh it.", "The isomer shift is against a source in Pt, from the density at the nucleus by a straight line that is fitted to the measured shifts of 12 sites. It misses those by nearly a fifth of their range, so the shift isn't given as a value."]}, "run_times": {"this_property": ["r²SCAN single point with electric field gradients (12 atoms, 864 k-points): 19 s on 4 vCPUs (Intel Xeon).", "r²SCAN single point with electric field gradients on a coarser k-mesh as a check (12 atoms, 392 k-points): 23 s on 4 vCPUs (Intel Xeon).", "r²SCAN single point (12 atoms, 392 k-points): 22 s on 4 vCPUs (AMD EPYC).", "Together these used 4.3 vCPU-minutes."]}}